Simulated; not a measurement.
{"formula": "BaSnO3", "space_group": "Pm-3m", "property": "point defect", "of": {"defect": "interstitial H"}, "method": {"name": "r²SCAN supercell at one k-point, searched from several starting structures in PBEsol, relaxed in VASP, given its energies by single points in our DFT code, corrected for its size, and set against HSE06's band edges, with VASP's changes of energy in a larger supercell of 130 atoms", "program": "VASP 6.6.1 for the supercells' structures, with our DFT code for their energies, our DFT code for the band edges and the permittivity, and pydefect 0.10.1 for the correction", "known_error": "Hydrogen's levels were 0.07 eV from measured ones on average in eight semiconductors; formation energies were 0.5 eV off for Schottky and Frenkel pairs, nearly all in halides, and a like calculation of neutral oxygen vacancies was 0.8 eV off; those tests had no larger supercell. All those tests but the oxygen vacancies' had VASP's energies for the supercells, and not our DFT code's. The cells weren't relaxed again in our DFT code, which would usually change the energies only slightly."}, "notes": ["Charges from +1 to −1 were calculated, in a supercell of 60 atoms whose images lie 10.1 Å apart. There, at one mean-value k-point, away from Γ, VASP relaxed nine defect structures with PBEsol, and then, with r²SCAN, the best at each charge that the defect held. A relaxation stops, often at its first step in the second functional, once it is predicted to gain under 4 meV more in the first or 8 meV in the second, and that gain is counted. One that runs out of steps may have up to 50 meV left. The size correction (after Kumagai and Oba) uses a static permittivity of 18.3.", "Only its likeliest places were calculated, so a lower one may have been missed. Only the nearest neighbours are listed, so longer bonds may be left out. HSE06 often makes so wide a gap too narrow, by a few tenths of an eV or, in the widest, by over 2 eV, so levels may lie further from one edge or both than is given, and one just inside the true gap may be missed. The edges' error also passes into the formation energies of charged states, and of those with a shallow or localised carrier.", "The remaining notes are on the crystal's structure and ground state.", "The gap of an oxide of Zn, Cd, In or tetravalent Sn in r²SCAN is often half the real one."], "values": {"host_band_gap_eV": 2.51, "stable_charges": [1, 0], "transition_levels": [{"charges": "+1/0", "above_valence_band_eV": 2.5, "below_conduction_band_eV": 0.01, "kind": "shallow donor"}], "formation_energy_with_fermi_level_at_valence_band_top_eV": {"+1": -1.45, "0": 1.05}, "formation_energy_with_fermi_level_in_mid_gap_eV": -0.19, "growth_for_these_energies": {"favours_the_defect": "most", "chemical_potentials_from_elements_at_0_K_eV": {"H": -0.71}, "in_equilibrium_with": ["H₂ gas at 1000 K and 1 bar"]}}, "structure": {"cell": {"a": 4.131}, "sites": [["Ba", "1a", 0, 0, 0], ["Sn", "1b", 0.5, 0.5, 0.5], ["O", "3c", 0, 0.5, 0.5]], "relaxed_in": "r²SCAN", "starting_structure": "a measured one from the Crystallography Open Database"}, "ground_state": {"method": "r²SCAN", "program": "our DFT code", "energy_above_hull_meV_per_atom": 0, "magnetic_order": "none"}, "notes_on_the_results": {"notes": ["Aligned by the mean electrostatic potential, HSE06's valence-band top lies 0.83 eV below r²SCAN's, and its conduction-band bottom 0.12 eV above r²SCAN's, whose gap is 1.56 eV with the supercell's settings. These values leave out spin–orbit coupling, which hardly changes the ground state's gap. Unless it is said below, a deep level stays put while those edges move, so its depth changes by that edge's shift.", "The formation energies and levels are from single points in our DFT code with r²SCAN, at the same k-point, on the structures that VASP relaxed: the perfect cell's and the defect's at a charge of +1. The elements' energies are our DFT code's too, as the chemical potentials are. The structures, the spins, the orbitals that decide which states count, the band masses and the changes in the larger supercell are VASP's. So are r²SCAN's own gap and band edges above.", "With r²SCAN, VASP also relaxed the states that are stable or nearly so in a larger supercell, of 130 atoms whose images lie 13.1 Å apart, and corrected them likewise. That changed their energies by −0.03 eV at +1. The results include those changes, while the structures and any other state's energy are the first cell's. Counting from the valence-band top, the first cell alone gave (+1/0) shallow, under 0.01 eV from the conduction-band bottom by a hydrogen-like model.", "The level (+1/0) is shallow: no deeper state of its electron was found by a search that began in PBEsol, and a hydrogen-like model with a calculated band mass of 0.2 free-electron masses binds it by under 0.01 eV.", "At a charge of +1, it has 1 O at 0.98 Å.", "H₂ is taken as no richer than at 1000 K and 1 bar, and all else is at 0 K. Steam and hydrogen's other gaseous compounds are counted only as solids at 0 K, so in a crystal that hydrogen reduces easily the true formation energy is higher. With the Fermi level less than 1.45 eV above the valence-band top its energy is below zero, so it would form until it had pushed the Fermi level back."]}, "run_times": {"this_property": ["Our DFT code, r²SCAN single point, 3 runs: from 4 s (5 atoms, 128 k-points) to 31 s (61 atoms, 1 k-point, charged cell) on 4 vCPUs, summing to 42 s.", "Our DFT code, HSE06 single point (5 atoms, 128 k-points): 8 s on 16 vCPUs (AMD EPYC).", "Our DFT code, r²SCAN single point with band energies (5 atoms, 256 k-points, bands at 4 k-points): 4 s on 4 vCPUs (AMD EPYC).", "Our DFT code, r²SCAN DFPT Γ-point phonons, permittivity and Born charges with their ground state (5 atoms, 256 k-points, further k-points of its own for the field's response): 19 s on 4 vCPUs (AMD EPYC).", "pydefect, finite-size charge corrections, 10 runs: 3 s each on 4 vCPUs (AMD EPYC), summing to 30 s.", "Its runs, timed or not, include those on the perfect crystal, and any on an element, but not those behind its hull of competing phases."]}}